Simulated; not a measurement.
{"formula": "CaGeIrO6", "space_group": "P-31c", "property": "electronic permittivity and Born charges", "method": {"name": "HSE06 perturbation theory, with the ions held, on the structure from r²SCAN, in its magnetic order and averaged over that order's domains", "program": "dft", "known_error": "In our tests of HSE06 on 15 magnetic insulators, beside four in which it gave no value or didn't finish, the electronic permittivity was typically 6% from the measured one, and no crystal's mean error was much over 10%, except in two compounds of Eu, whose values were 20 and 51% too high, but no tested crystal had a moment on a 4d or 5d metal."}, "notes": ["The indices and the reflectance, at normal incidence, hold well below the gap and above the vibrations, and the polarisability is by Clausius and Mossotti's relation. A single permittivity is a mean over directions, and the single index and the reflectance follow from the mean electronic permittivity. The principal indices are listed lowest first, and the birefringence is their spread.", "Tensors have x along a and y in the plane of a and b, and a Born tensor is that of the atom at its site's listed position, with a row for each direction of the field.", "The structure's stability wasn't tested in HSE06.", "The values leave out spin–orbit coupling.", "The remaining notes are on the crystal's structure and ground state.", "The magnetic orders were compared without spin–orbit coupling, which is strong on Ir, and can change which is lowest.", "r²SCAN can choose the wrong magnetic order, or give one to a crystal that really has none."], "caution": "Some of these results are doubtful; see the notes after them.", "structure": {"cell": {"a": 5.053, "c": 10.042}, "sites": [["Ca", "2b", 0, 0, 0], ["Ge", "2c", "1/3", "2/3", 0.25], ["Ir", "2d", "2/3", "1/3", 0.25], ["O", "12i", 0.0046, 0.3711, 0.1462]], "relaxed_in": "r²SCAN", "starting_structure": "a calculated one from the Alexandria database"}, "values": {"electronic_permittivity": 5.41, "refractive_index": 2.33, "principal_refractive_indices": [1.933, 2.5, 2.5], "birefringence": 0.566, "reflectance_below_the_gap": 0.159, "electronic_polarisability_Å3_per_formula_unit": 15.8, "electronic_permittivity_tensor": [[6.25, 0, 0], [0, 6.25, 0], [0, 0, 3.74]], "born_charges_e": [{"site": "Ca", "mean": 2.81, "tensor": [[2.36, -0.65, 0], [0.65, 2.36, 0], [0, 0, 3.72]]}, {"site": "Ge", "mean": 4.49, "tensor": [[6.41, 0, 0], [0, 6.41, 0], [0, 0, 0.66]]}, {"site": "Ir", "mean": 5.51, "tensor": [[6.37, 0, 0], [0, 6.37, 0], [0, 0, 3.8]]}, {"site": "O", "mean": -2.14, "tensor": [[-3.29, -0.58, 0.76], [-0.9, -1.76, 0.19], [0.75, -0.18, -1.36]]}]}, "ground_state": {"method": "r²SCAN", "program": "dft", "energy_above_hull_meV_per_atom": 12, "magnetic_order": "antiferromagnetic", "kind_of_order_is_decided_in_this_method": false}, "notes_on_the_results": {"notes": ["Where the gap without exact exchange is narrow or closed, as it is here, HSE06's electronic permittivity can be far off.", "The remaining notes are on the crystal's structure and ground state.", "The magnetic order is undecided, since the states that were compared may fill their orbitals differently.", "Without a U, the gap in r²SCAN of a compound with moments on an open d shell can be several times too narrow."]}, "run_times": {"this_property": ["HSE06 single point (36 atoms, 24 k-points, spin-polarised): 2.6 min on 16 vCPUs (Intel Xeon).", "HSE06 DFPT permittivity and Born charges with their ground state (36 atoms, 24 k-points, further k-points of its own for the field's response, spin-polarised): 16 min on 32 vCPUs (Intel Xeon).", "Together these used 9.3 vCPU-hours."]}}